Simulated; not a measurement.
{"fragment": "CH3CH2CH2", "formula": "C3H7", "face": "RuAl(100)", "about": "Part of a network of reactions for the thermal atomic layer deposition of RuAl on itself. The slab was cut from the crystal at rev-vdW-DF2's lattice (a = 2.993 Å), and is 8.8 Å thick, with its lowest 57% of atoms held and Al outermost. In rev-vdW-DF2 it had the lowest surface energy of 8 endings of 5 low-index faces that aren't polar, each in its smallest cell, at chemical potentials midway between those of the film's equilibria with its two neighbouring solids. In rev-vdW-DF2's tests of this slab with Cl, CO and an adatom, a finer k-mesh than the energies' moved an energy of adsorption by up to 0.02 eV (0.9%), a wider cell (where the site was the same) by 0.02 eV (0.9%), and more held layers by 0.02 eV (1.2%), where the percentages are of those energies' mean size.", "method": "Plane-wave PAW DFT. rev-vdW-DF2 made the structures and vibrations, from starts that learned potentials proposed, and r²SCAN+rVV10, optB88-vdW and RPBE are single points on those structures. optB88-vdW is close kin to rev-vdW-DF2, so their agreement shows little, and RPBE has no dispersion, so it binds large fragments too weakly. A star marks what is adsorbed. Each fragment is alone in its cell on a clean face, where a film that grows is crowded and rough. Energies are electronic, with no zero-point energy unless they say so. The slab is Al48Ru36, with its lowest 48 atoms held, in a cell of 1.07 nm² by 27.5 Å, with a dipole correction. Its k-mesh is 2×2 shifted for structures and 3×3 for energies, which are extrapolated from a Gaussian smearing of 0.2 eV. Each energy had a search for lower electronic states. rev-vdW-DF2's also tested for a magnet, and the other methods have spin only where it found one. Free molecules and solids were relaxed in rev-vdW-DF2 too, in cells and meshes of their own, and each method has one cutoff for them and the slab. Atoms count as bonded within 1.22 times the sum of their covalent radii plus 0.1 Å, and hollows of different stacking aren't told apart. Wavenumbers are with the slab held still, so by the reduced mass the stretch of a bond to one of its atoms is too low, by up to about half where that atom is much the lighter.", "search": "The learned potential PET-MAD relaxed 112 starts, which were made by docking it at random sites. It then tried 64 changes to the lowest. Another learned potential relaxed 144 more starts. DFT relaxed 4 of the proposed structures.", "known_errors": ["Against 9 binding energies of H, O and small molecules on Ru, Rh and Ir, derived from measurements, the mean absolute error was 0.33 eV (29% of the mean size) in rev-vdW-DF2, 0.49 (43%) in r²SCAN+rVV10, 0.33 (29%) in optB88-vdW and 0.29 (25%) in RPBE. In rev-vdW-DF2, all of them were too strong. RPBE's error is mostly that of NH₃ and two alkanes, which it binds too weakly or not at all. In rev-vdW-DF2, 7 differences between them of over 0.2 eV (0.61 on average) were 25% off, and 100% had the right sign. So rev-vdW-DF2 missed our pass mark (0.2 eV and 25%, with differences under 50% off and 85% right in sign). Trends between faces are barely tested. No measured case had a halogen, a precursor or a large ligand, or was on Mo or a compound.", "A random 75 early fragments were searched again, about three times as hard and from another seed. In rev-vdW-DF2 that found a state over 0.1 eV lower (3% of a mean formation energy) in 6 of them, by at most 0.8 eV. The larger ones among them had had about 50 to 65 starts on PET-MAD, where later ones have 112."], "formation_energy_eV": {"reaction": "3 CH4(g) → CH3CH2CH2* + 2.5 H2(g)", "rev-vdW-DF2": 1.32, "r²SCAN+rVV10": 1.62, "optB88-vdW": 1.23, "RPBE": 2.04, "range": "0.81 eV, 52% of their mean size (0.39 eV without RPBE)", "signs": "agree"}, "in_rev-vdW-DF2": {"bonded": "C to 1 Al", "bonds_to_the_slab_Å": {"C1–Al(s)": [2.02]}, "own_bonds_Å": {"C1–C4": 1.53, "C4–C7": 1.53}, "bader_charge_e": -0.81, "bader_charges_e": {"C1": -0.62, "C4": 0.06, "C7": 0.03}, "work_function_eV": {"clean": 3.36, "with_it": 3.63}, "largest_move_of_a_slab_atom_Å": 0.3, "poses_and_their_eV_above_it_on_the_structures_mesh": [["C to 1 Al", 0.0], ["C to 1 Al", 0.02]], "structure_Å": "C1 0.00 0.00 2.32; H2 0.77 -0.74 2.62; H3 -0.95 -0.36 2.76; C4 0.36 1.36 2.92; H5 1.24 1.78 2.39; H6 -0.46 2.08 2.74; C7 0.69 1.33 4.42; H8 -0.17 0.95 5.00; H9 0.94 2.33 4.80; H10 1.54 0.67 4.61; Al(s) -0.12 -0.05 0.30"}, "run_times": ["a search for a fragment's poses with the learned potential PET-MAD (94 atoms): 366 s on 16 vCPUs (AMD EPYC).", "relaxations with a learned potential, and not DFT (94 atoms): 11 s on one shared H100.", "rev-vdW-DF2 relaxation of a slab, 5 runs (84 to 94 atoms): 28 to 294 s each on 16 vCPUs (AMD EPYC).", "rev-vdW-DF2 single point on a slab, with a search for lower electronic states, 3 runs (84 to 94 atoms): 16 to 340 s each on 16 vCPUs (AMD EPYC).", "r²SCAN+rVV10 single point on a slab, with a search for lower electronic states, 2 runs (84 to 94 atoms): 105 to 202 s each on 16 vCPUs (AMD EPYC).", "optB88-vdW single point on a slab, with a search for lower electronic states, 2 runs (84 to 94 atoms): 30 to 71 s each on 16 vCPUs (AMD EPYC).", "RPBE single point on a slab, with a search for lower electronic states, 2 runs (84 to 94 atoms): 25 to 52 s each on 16 vCPUs (AMD EPYC).", "rev-vdW-DF2 force constants of an adsorbate by finite differences in the DFT code, 2 runs (94 atoms): 465 to 539 s each on 16 vCPUs (AMD EPYC)."]}